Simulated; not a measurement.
{"formula": "CsMgAlF6", "space_group": "Imma", "property": "relaxed structure and formation energy", "method": {"name": "r²SCAN", "program": "dft", "known_error": "On oxides and halides in our tests, it missed measured formation enthalpies by 0.07 eV per atom and volumes by 1% on average. Its competing phases and elements may have used any of our builds. Put on one zero, their energies agreed within 0.13 meV per atom in nine of ten, but about one magnetic run in fifty ended in another state."}, "notes": ["A learned potential took the relaxation's first steps, and DFT finished it. No distortion of lower symmetry was looked for, except any that an order of spins or orbitals brings, so the crystal may be unstable against one.", "The hull is built from a list of measured and predicted phases of these elements, in the same method. Most of those were relaxed by a learned potential and then loosely by DFT, which in a few left the potential's cell as it was.", "A label such as F1 counts that element's sites, in the structure's order.", "The formation energy is relative to bcc Cs, hcp Mg, fcc Al and F₂ molecules.", "Our list of phases has no other structure of this formula, so none was compared.", "The relaxed crystal is itself among the listed phases, one from the Materials Project.", "The gap of a halide in r²SCAN is typically 25 to 35% too narrow, by our tests."], "structure": {"cell": {"a": 7.031, "b": 7.194, "c": 10.046}, "sites": [["Cs", "4e", 0, 0.25, 0.6246], ["Mg", "4a", 0, 0, 0], ["Al", "4c", 0.25, 0.25, 0.25], ["F", "4e", 0, 0.25, 0.3026], ["F", "4e", 0, 0.25, 0.9242], ["F", "16j", 0.2027, 0.0731, 0.1289]], "relaxed_in": "r²SCAN", "before_relaxation": {"source": "a calculated one from the Materials Project", "space_group": "Imma", "cell": {"a": 7.172, "b": 7.297, "c": 10.198}, "sites": [["Cs", "4e", 0, 0.25, 0.6278], ["Mg", "4a", 0, 0, 0], ["Al", "4c", 0.25, 0.25, 0.25], ["F", "4e", 0, 0.25, 0.3033], ["F", "4e", 0, 0.25, 0.9248], ["F", "16j", 0.202, 0.0732, 0.1293]]}}, "values": {"formation_energy_eV_per_atom": -3.757, "energy_above_hull_meV_per_atom": 0, "cohesive_energy_eV_per_atom": 5.01, "band_gap_eV": 8.06, "gap_is_direct": false, "least_direct_gap_eV": 8.22, "density_g_per_cm3": 3.9, "volume_Å3_per_atom": 14.11, "magnetic_order": "none", "dimensions_of_bonding": 3, "is_polar": false, "nearest_neighbours_Å": {"Al–F": 1.79, "Mg–F": 1.95, "Cs–F": 3.01}, "neighbours": {"Cs": "12 F at 3.01 to 3.55 Å [6 more F at 3.67 to 3.68 Å]", "Mg": "6 F (2 at 1.95 and 4 at 2.00 Å) [MgF₆ octahedron]", "Al": "6 F (4 at 1.79 and 2 at 1.84 Å) [AlF₆ octahedron]", "F1": "2 Al at 1.84 Å (147° apart) and 1 Cs at 3.23 Å", "F2": "2 Mg at 1.95 Å (134° apart) and 3 Cs (1 at 3.01 and 2 at 3.55 Å)", "F3": "1 Al at 1.79 Å, 1 Mg at 2.00 Å and 2 Cs at 3.13 and 3.53 Å"}, "shortest_distances_of_other_pairs_Å": {"Al–Al": 3.52, "Mg–Al": 3.55, "Mg–Mg": 3.6}, "lowest_mixture_of_other_formulas": [{"formula": "CsAlF4", "space_group": "P-62m", "share_of_atoms": 0.667, "formation_energy_eV_per_atom": -3.653, "structure_is_from": "the Materials Project"}, {"formula": "MgF2", "space_group": "P4_2/mnm", "share_of_atoms": 0.333, "formation_energy_eV_per_atom": -3.835, "structure_is_from": "the Materials Project"}], "energy_above_that_mixture_meV_per_atom": -43}, "notes_on_the_results": {"notes": ["Through its 6 F, Mg shares corners with 2 Mg (Mg–F–Mg 134°) and 4 Al. Through its 6 F, Al shares corners with 4 Mg and 2 Al (Al–F–Al 147°). That count leaves out Cs.", "No moments survive from a start with parallel spins.", "The band gap is indirect, from a point near k = (0.02, 0.58, 0) to Γ. The least direct gap lies at Γ. Here k is in the reciprocal axes of the conventional cell."]}, "run_times": {"relaxation_and_ground_state": ["The learned potential PET-MAD, first guess at the structure, which DFT may not use (18 atoms): 10 s on 4 vCPUs (AMD EPYC).", "r²SCAN single point, 2 runs (18 atoms): 11 s (144 k-points) and 18 s (48 k-points, spin-polarised) on 4 vCPUs (Intel Xeon).", "r²SCAN relaxation (18 atoms, 48 k-points, 5 steps): 5 s on 16 vCPUs (AMD EPYC).", "r²SCAN single point with band energies (18 atoms, 48 k-points, bands at 55 k-points): 6 s on 16 vCPUs (Intel Xeon).", "r²SCAN single point with band energies, 2 runs (18 atoms, 48 k-points): 8 s (bands at 15 k-points) and 12 s (bands at 19 k-points) on 4 vCPUs (Intel Xeon).", "Together these used 6.9 vCPU-minutes."]}}